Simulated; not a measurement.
{"formula": "VRh4CuGa2", "space_group": "P4/mmm", "property": "magnetic ordering temperature, exchange couplings and magnons", "method": {"name": "r²SCAN linear response, with a classical Monte Carlo", "program": "The DFT code and UppASD 6.0.2"}, "notes": ["The spins are turned slightly, with all the electrons free to relax, and the energy is mapped on E = −Σ J e·e over pairs of unit vectors, so a positive J favours parallel spins.", "The model leaves out anisotropy, which can hold a collinear order against a small gain.", "The Curie–Weiss temperature is much rougher than an ordering temperature, and can have the wrong sign where couplings compete.", "A coupling's neighbours are the number of such pairs that an atom of its first site has, on average.", "The remaining notes are on the crystal's structure and ground state.", "r²SCAN can give a metal moments that are too large, or that the real one lacks, and can choose the wrong order."], "caution": "Some of these results are doubtful; see the notes after them.", "structure": {"cell": {"a": 4.202, "c": 6.03}, "sites": [["V", "1a", 0, 0, 0], ["Rh", "4i", 0, 0.5, 0.2469], ["Cu", "1d", 0.5, 0.5, 0.5], ["Ga", "1b", 0, 0, 0.5], ["Ga", "1c", 0.5, 0.5, 0]], "relaxed_in": "r²SCAN", "starting_structure": "a calculated one from the Open Quantum Materials Database"}, "values": {"curie_temperature_K": null, "mean_field_temperature_K": null, "curie_weiss_temperature_K": 20, "model_keeps_the_order": false, "magnon_bandwidth_meV": null, "mean_spins_with_what_they_induce_μB": {"V": 1.44}, "chief_couplings": [{"pair": "V–V", "distance_Å": 5.94, "neighbours": 4, "J_meV": 0.57}, {"pair": "V–V", "distance_Å": 6.03, "neighbours": 2, "J_meV": 0.91}, {"pair": "V–V", "distance_Å": 8.4, "neighbours": 4, "J_meV": 1.0}, {"pair": "V–V", "distance_Å": 8.47, "neighbours": 8, "J_meV": -0.14}, {"pair": "V–V", "distance_Å": 10.34, "neighbours": 8, "J_meV": -0.07}, {"pair": "V–V", "distance_Å": 11.88, "neighbours": 4, "J_meV": -0.21}]}, "ground_state": {"method": "r²SCAN", "program": "dft", "energy_above_hull_meV_per_atom": 0, "magnetic_order": "ferromagnetic"}, "notes_on_the_results": {"notes": ["In this calculation it is a metal. The moment on V (0.12 μB) counts as induced, and not as a spin. Induced moments are by Hirshfeld's partitioning.", "All of one atom's couplings add up to: V +5.06 meV. The model fades them out between 12 and 24 Å, and each sum is of the faded ones, though the chief couplings are given whole.", "Cooled in UppASD, the model ends in a spiral with a period of about 33 Å, 0.36 meV per spin below this order. That gain is 12.4% of the cooled state's energy. In that state the V–V pairs at 6.03 Å that are parallel in this order have a mean cosine of +0.42, and the V–V pairs at 8.47 Å that are parallel in this order have a mean cosine of +0.42.", "In a classical Monte Carlo (UppASD) the cooled state orders at 15 K, against 22 K in mean field. Since that state isn't the collinear order that was calculated, neither of its temperatures is given as a value. Couplings from small turns may not hold so far from the calculated order, so they suggest only that turning some spins would lower it.", "The response is on a k-mesh of 432 points, with a smearing of 0.1 eV.", "A metal's distant couplings converge slowly. In our test on 142 metals of up to 16 atoms, by the force theorem, a k-mesh 1.5 times as fine, with the couplings faded out by 36 Å, changed the mean-field temperature by a median 1%. It changed those stiffnesses and magnon speeds that we would give as values by a median 3%, and one in ten by over 14%, and it reversed the order's stability against small turns in 9 of the metals.", "The remaining notes are on the crystal's structure and ground state.", "In its magnetic order, a distortion shifts atoms by up to 0.01 Å, which is averaged out in the structure that is given."]}, "run_times": {"this_property": ["r²SCAN single point (16 atoms, 5×5×5 k-mesh, spin-polarised, light settings): 21 s on 4 vCPUs (AMD EPYC).", "r²SCAN single point with exchange couplings (16 atoms, 432 k-points, spin-polarised): 7.0 min on 16 vCPUs (Intel Xeon).", "UppASD, classical Heisenberg Monte Carlo temperature scan with the model's ground state (1 spin and 127 couplings per cell, supercells of some thousands of spins): 2.7 min on 2 vCPUs (AMD EPYC).", "Together these used 2.0 vCPU-hours."]}}